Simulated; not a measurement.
{"material": "amorphous Si₂N₂O", "defect": "interstitial Fe", "method": "These results are calculated by density functional theory, in the hybrid HSE06 unless a key names another functional. The film is modelled by 6 periodic cells, with no surface, which were chosen from 32 for a low energy, a wide gap and few dangling bonds. First the learned potential PET-MAD-S 1.6 quenched 1 from the melt at about 60 K/ps, with springs to keep hot anions from pairing; learned NEP potentials quenched 5 from the melt at about 4 K/ps and a chosen density, with springs against gas molecules, and the learned PET-MAD-S 1.6 annealed those. r²SCAN then aged each by keeping whichever of over 100 local disturbances lowered it, and r²SCAN+rVV10 relaxed it to zero stress. Plain r²SCAN then relaxed its atoms once more. Each site is a random hollow of a cell. The film only relaxes about the defect, and isn't melted or annealed with it, so an impurity that was there during growth may be bonded otherwise. The search can move the defect by a bond or more, and to another place at each charge. Our plane-wave PAW DFT code relaxed each charge at fixed volume and spin, first in r²SCAN (500 eV) from distorted starts and from the neighbouring charges' structures, and then in HSE06 (450 eV) from the best of those, at the k-point (¼, ¼, ¼), with Γ too for the band edges. Spin–orbit coupling and zero-point motion are left out. Charged cells have Kumagai and Oba's correction, and vertical levels that of Gake et al., both in our own code, with the film's dielectric constants from perturbation theory in r²SCAN, at Γ in one to three of its cells.", "known_error": "In our tests, mostly on vacancies, H and main-group guests in oxides and nitrides, a site's thermodynamic level in HSE06 moved by 0.05 eV in VASP at the same structures (root mean square), by 0.2 in a cell four times as large, and by 0.2 with 60% more starts, which moved a mean of six sites by 0.1. Most hardly moved, and a few by 1 eV or more. Those starts moved HSE06's vertical levels by 0.4 eV, and formation energies in both HSE06 and r²SCAN by 0.2, apart from two sites in Si₃N₄. Where we compared them, HSE06's gaps of such cells lay from about 1.5 eV under measured ones (SiO₂ and AlN) to about 1 over (Nb₂O₅), so whether a level near an edge is in a real film's gap isn't settled.", "check_against_measurements": "We found no measured level of an identified defect in an amorphous nitride. In HSE06, eleven vertical levels in amorphous oxides were 0.9 eV from measured absorption, photoemission and detrapping energies (root mean square), which misses our bar of 0.6, though an absorption also has the attraction that these leave out. The error in a change was 1.2 eV, against 2.1 for predicting none. HSE06's thermodynamic levels in two silicate glasses failed against redox potentials in melts: under 80% of pairs were in order, and changes were worse than predicting none. A melt compensates each charge and these cells don't, and the errors follow the defect's charge, by about 1 eV for each unit.", "definitions": "A level is the Fermi level at which two relaxed charges are equal in energy, whatever barrier lies between them. A vertical level keeps the atoms of its first charge, and has no attraction between electron and hole. Each method's edges are its own highest filled and lowest empty levels of the same cell with nothing added. They can be tail states, and they and the film's own traps can lie on the miscoordinated atoms that a fast quench leaves. U is the level at which a charge gains an electron less that at which it loses one. It is given only at sites where every carrier is on or beside the defect, and the spin on the Fe changes in both steps with no bond between anions made or broken, so its mean needn't be the difference of the mean levels. A carrier counts as spread if under about half of it lies in a sphere of 15 atoms' volume. So small a cell can't hold a shallow, hydrogen-like state. A state with no unpaired electron is spin-restricted. Each method has its own state of each charge, which is the lowest that it found, except that one with a spread carrier has to be 0.7 eV lower to count, and one with a carrier trapped elsewhere 0.5 eV. Charges that weren't tried can be lower, as the film itself can trap further carriers. A bond is any contact within 0.45 Å of the covalent radii's sum that no third atom bridges at over 80°. Formation energies have the Fermi level at the method's own valence edge, and exchange atoms with bcc Fe. They leave out what the glass itself gained, where undoing the defect shows a gain. If the Fe held all the change, its formal valence would be the charge. An atom's spin or share is that in its Voronoi cell.", "charges_tried": ["+2", "+1", "0"], "charges_left_out_as_too_large_for_the_cell": ["+4", "+3"], "site": "1 of 6", "place_angstrom": [7.54, 6.38, 4.59], "the_host_cells_atoms_by_number_of_bonds_in_r2scan": {"N": {"3": 44}, "O": {"2": 22}, "Si": {"4": 44}}, "structure_before_relaxing_made_from_the_r2scan_host": {"lattice_angstrom": [[11.022, -0.137, 0.061], [-0.137, 10.921, 0.035], [0.061, 0.035, 10.791]], "positions_angstrom": {"N1": [3.45, 0.89, 3.95], "N2": [7.99, 3.3, 9.17], "N3": [1.53, 9.65, 4.34], "N4": [6.12, 5.06, 7.89], "N5": [3.49, 0.44, 9.02], "N6": [10.26, 2.83, 3.14], "N7": [5.55, 7.4, 6.23], "N8": [6.37, 1.04, 4.39], "N9": [5.03, 4.61, 10.49], "N10": [3.64, 9.05, 10.58], "N11": [4.93, 0.68, 6.58], "N12": [4.88, 2.7, 8.5], "N13": [4.54, 2.79, 2.05], "N14": [6.62, 2.12, 0.44], "N15": [1.38, 8.79, 1.58], "N16": [0.16, 9.2, 6.72], "N17": [6.08, 4.74, 2.17], "N18": [4.64, 6.94, 9.14], "N19": [0.5, 1.02, 10.42], "N20": [4.67, 9.4, 4.94], "N21": [1.73, 7.89, 9.53], "N22": [10.86, 1.03, 7.78], "N23": [0.22, 6.28, 5.93], "N24": [6.95, 2.76, 6.6], "N25": [2.53, 2.38, 7.16], "N26": [7.3, 9.43, 4.46], "N27": [10.36, 9.59, 9.31], "N28": [8.84, 5.11, 7.34], "N29": [10.56, 7.89, 3.03], "N30": [3.05, 0.75, 0.91], "N31": [2.53, 7.8, 6.18], "N32": [8.3, 6.75, 2.13], "N33": [10.37, 7.36, 0.24], "N34": [9.1, 0.98, 10.05], "N35": [9.21, 7.87, 5.26], "N36": [0.75, 1.43, 5.12], "N37": [8.6, 5.72, 10.04], "N38": [2.05, 6.96, 3.7], "N39": [0.64, 3.85, 7.04], "N40": [9.26, 0.19, 4.24], "N41": [9.79, 4.44, 0.94], "N42": [3.1, 6.57, 0.95], "N43": [4.09, 9.12, 7.78], "N44": [10.11, 7.2, 8.21], "O45": [8.88, 10.09, 6.84], "O46": [9.87, 9.85, 1.2], "O47": [10.54, 3.34, 9.5], "O48": [2.37, 10.61, 6.56], "O49": [6.84, 0.93, 8.58], "O50": [6.06, 7.17, 3.55], "O51": [3.49, 4.93, 3.18], "O52": [5.25, 3.57, 4.64], "O53": [3.29, 4.76, 8.22], "O54": [2.64, 5.07, 5.75], "O55": [0.96, 5.16, 2.22], "O56": [7.74, 3.3, 3.99], "O57": [2.48, 2.73, 9.91], "O58": [1.22, 2.88, 1.32], "O59": [0.76, 0.7, 2.84], "O60": [7.61, 0.08, 2.02], "O61": [5.17, 0.2, 2.26], "O62": [9.73, 3.52, 5.61], "O63": [5.55, 10.76, 10.72], "O64": [5.86, 6.99, 0.84], "O65": [9.43, 5.41, 3.97], "O66": [7.38, 7.38, 8.23], "Si67": [5.92, 6.76, 7.84], "Si68": [9.25, 3.81, 4.11], "Si69": [10.39, 4.69, 6.56], "Si70": [5.65, 3.52, 0.91], "Si71": [5.9, 1.73, 7.52], "Si72": [6.59, 2.67, 4.93], "Si73": [6.59, 6.4, 2.18], "Si74": [6.31, 0.56, 1.16], "Si75": [4.82, 4.06, 3.15], "Si76": [1.79, 0.45, 4.12], "Si77": [10.37, 7.54, 6.53], "Si78": [-0.01, 8.1, 9.4], "Si79": [3.89, 10.71, 10.58], "Si80": [7.62, 0.06, 3.66], "Si81": [3.29, 2.1, 8.67], "Si82": [8.79, 9.6, 5.28], "Si83": [3.92, 1.23, 2.32], "Si84": [9.26, 6.14, 0.75], "Si85": [4.81, 4.37, 8.78], "Si86": [4.87, 0.24, 4.88], "Si87": [9.22, 4.12, 10.12], "Si88": [6.03, 8.3, 4.73], "Si89": [10.08, 10.69, 10.61], "Si90": [1.87, 6.44, 5.35], "Si91": [4.15, 8.36, 6.25], "Si92": [1.65, 9.28, 5.99], "Si93": [9.28, 7.0, 3.66], "Si94": [0.86, 2.12, 6.69], "Si95": [7.5, 4.04, 7.65], "Si96": [10.61, 1.26, 3.86], "Si97": [2.34, 4.12, 7.06], "Si98": [3.67, 10.72, 7.55], "Si99": [4.69, 6.29, 10.82], "Si100": [10.53, 1.73, 9.34], "Si101": [10.69, 8.48, 1.47], "Si102": [2.33, 8.04, 0.41], "Si103": [8.66, 6.42, 8.5], "Si104": [7.6, 1.76, 9.76], "Si105": [0.05, 3.86, 1.82], "Si106": [10.28, 10.24, 7.7], "Si107": [1.23, 8.39, 3.25], "Si108": [1.76, 1.75, 0.3], "Si109": [2.42, 5.86, 2.42], "Si110": [3.47, 8.23, 9.07], "Fe111": [7.54, 6.38, 4.59]}}, "gap_in_hse06_ev": 5.14, "gap_in_r2scan_ev": 4.16, "levels": [{"charges": "+2/+1", "above_valence_edge_in_hse06_ev": 0.86, "below_conduction_edge_in_hse06_ev": 4.27, "above_valence_edge_in_r2scan_ev": -0.14}, {"charges": "+1/0", "above_valence_edge_in_hse06_ev": 2.51, "below_conduction_edge_in_hse06_ev": 2.63, "above_valence_edge_in_r2scan_ev": 1.59}], "vertical_levels": [{"from_charge": "+2", "to_charge": "+1", "above_valence_edge_in_hse06_ev": 2.29, "below_conduction_edge_in_hse06_ev": 2.84}, {"from_charge": "+1", "to_charge": "+2", "above_valence_edge_in_hse06_ev": -0.37, "below_conduction_edge_in_hse06_ev": 5.51, "notes_on_hse06": ["Here it lies within the valence band."]}, {"from_charge": "+1", "to_charge": "0", "above_valence_edge_in_hse06_ev": 3.48, "below_conduction_edge_in_hse06_ev": 1.66}, {"from_charge": "0", "to_charge": "+1", "above_valence_edge_in_hse06_ev": 1.2, "below_conduction_edge_in_hse06_ev": 3.93}], "u_by_charge_in_hse06_ev": {"+1": 1.64}, "states_in_hse06": [{"charge": "+2", "unpaired_electrons": 4, "carriers": "on or beside the defect", "lowest_of_the_charges_tried_at_fermi_levels": "below 0.86 eV", "formation_energy_in_r2scan_ev": 0.82, "correction_included_in_hse06_ev": 1.49, "bonds_of_the_added_Fe": "N at 2.10, N at 2.15, N at 2.16, O at 2.41 Å", "atoms_with_most_spin": [{"atom": "Fe111", "spin": 3.69}], "unpaired_electrons_tried_in_either_method": [0, 2, 4], "starts": {"HSE06": 1, "r²SCAN": 16}, "largest_force_ev_per_angstrom": 0.043, "relaxed_positions_of_atoms_that_moved_over_0.15_angstrom": {"N28": [8.73, 5.21, 7.22], "O65": [9.23, 5.43, 4.09], "Si67": [5.86, 6.79, 7.99], "Fe111": [7.53, 6.48, 5.97]}}, {"charge": "+1", "unpaired_electrons": 3, "carriers": "on or beside the defect", "lowest_of_the_charges_tried_at_fermi_levels": "above 0.86 eV and below 2.51 eV", "formation_energy_in_r2scan_ev": 0.68, "correction_included_in_hse06_ev": 0.48, "bonds_of_the_added_Fe": "N at 1.92, N at 2.01, O at 2.19, Si at 2.31 Å", "atoms_with_most_spin": [{"atom": "Fe111", "spin": 3.06}, {"atom": "Si88", "spin": -0.14, "from_the_added_atom_angstrom": 2.3, "bonds": "O at 1.63, N at 1.69, N at 1.72, Fe at 2.31 Å"}], "unpaired_electrons_tried_in_either_method": [1, 3, 5], "starts": {"HSE06": 1, "r²SCAN": 14}, "largest_force_ev_per_angstrom": 0.03, "relaxed_positions_of_atoms_that_moved_over_0.15_angstrom": {"N4": [6.12, 4.99, 8.09], "N7": [5.43, 7.1, 6.43], "N18": [4.53, 6.89, 9.23], "N20": [4.81, 9.36, 4.98], "N26": [7.43, 9.55, 4.13], "O50": [5.96, 7.28, 3.34], "O60": [7.69, 0.31, 1.92], "Si67": [5.77, 6.65, 8.05], "Si80": [7.7, 0.24, 3.54], "Si82": [8.8, 9.7, 5.16], "Si88": [6.17, 8.46, 4.43], "Fe111": [7.31, 7.22, 6.02]}}, {"charge": "0", "unpaired_electrons": 2, "carriers": "on or beside the defect", "lowest_of_the_charges_tried_at_fermi_levels": "above 2.51 eV", "formation_energy_in_r2scan_ev": 2.27, "bonds_of_the_added_Fe": "N at 1.97, N at 2.03, Si at 2.22 Å", "atoms_with_most_spin": [{"atom": "Fe111", "spin": 2.58}, {"atom": "Si93", "spin": -0.2, "from_the_added_atom_angstrom": 2.7, "bonds": "O at 1.65, N at 1.72, N at 1.84, N at 1.99 Å"}, {"atom": "Si88", "spin": -0.15, "from_the_added_atom_angstrom": 2.2, "bonds": "O at 1.64, N at 1.70, N at 1.75, Fe at 2.22 Å"}], "other_minima": [{"uncorrected_energy_over_this_in_hse06_ev": 0.44, "unpaired_electrons": 4}], "unpaired_electrons_tried_in_either_method": [0, 2, 4], "starts": {"HSE06": 2, "r²SCAN": 15}, "largest_force_ev_per_angstrom": 0.041, "relaxed_positions_of_atoms_that_moved_over_0.15_angstrom": {"N4": [6.12, 5.0, 8.07], "N7": [5.49, 7.09, 6.38], "N9": [4.87, 4.55, 10.52], "N20": [4.87, 9.35, 4.97], "N26": [7.47, 9.56, 4.15], "N29": [10.39, 7.92, 3.09], "N35": [9.17, 7.96, 5.42], "N40": [9.34, 0.33, 4.21], "O45": [8.95, 10.21, 6.77], "O50": [5.81, 7.41, 3.14], "O60": [7.68, 0.32, 1.92], "O64": [5.87, 6.9, 0.62], "Si67": [5.8, 6.67, 8.01], "Si73": [6.52, 6.42, 2.03], "Si80": [7.73, 0.24, 3.55], "Si82": [8.83, 9.72, 5.2], "Si88": [6.23, 8.42, 4.36], "Si91": [4.29, 8.26, 6.23], "Si93": [9.05, 7.01, 3.67], "Fe111": [7.36, 7.11, 5.76]}}]}